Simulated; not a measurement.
{"formula": "Li2Ge3Br8", "space_group": "C2/m", "property": "refractive index and optical absorption", "method": {"name": "r²SCAN+rVV10 by independent particles, moved to HSE06's gap, without excitons, local fields, phonons or spin–orbit coupling", "program": "dft", "known_error": "In our tests on 54 crystals with direct gaps over 1.2 eV, it missed the refractive index measured below the gap by 3% on average, while Abbe numbers were about a quarter too high, and absorption near the edge was often only half the measured."}, "notes": ["The onsets share the error of HSE06's gap. In our tests on 31 oxides and halides of Zn, Cd, Ga, In, Ge, Sn or Sb, HSE06's gap was nearly always narrower than the measured one, by 0.55 eV on average.", "Coordinates of k are in the reciprocal axes of the conventional cell.", "The remaining notes are on the crystal's structure and ground state.", "The gap of a halide in r²SCAN+rVV10 is typically 25 to 35% too narrow, by our tests."], "values": {"refractive_index_at_long_wavelengths": 2.28, "electronic_permittivity": 5.22, "refractive_index_at_589_nm": 2.42, "refractive_index_at_589_nm_by_polarisation": {"at 47° from c": 2.41, "along b": 2.42, "at 27° from a": 2.42}, "birefringence_at_long_wavelengths": 0.013, "birefringence_at_589_nm": 0.017, "abbe_number": 13, "onset_of_direct_absorption_at_1_per_μm_eV": 3.4, "onset_above_band_gap_eV": 0.13, "onset_of_direct_absorption_at_10_per_μm_eV": 3.84, "direct_absorption_at_589_nm_per_μm": 0, "efficiency_of_an_ideal_solar_cell_0.5_μm_thick_by_direct_absorption_percent": 1.7}, "structure": {"cell": {"a": 13.674, "b": 7.9, "c": 6.854, "beta": 109.93}, "sites": [["Li", "4i", 0.248, 0, 0.4814], ["Ge", "2a", 0, 0, 0], ["Ge", "4h", 0, 0.2592, 0.5], ["Br", "4i", 0.132, 0, 0.7639], ["Br", "4i", 0.3751, 0, 0.2608], ["Br", "8j", 0.1286, 0.2464, 0.2574]], "relaxed_in": "r²SCAN+rVV10", "starting_structure": "a calculated one from the Alexandria database"}, "ground_state": {"method": "r²SCAN+rVV10", "program": "dft", "energy_above_hull_meV_per_atom": 23, "magnetic_order": "none"}, "notes_on_the_results": {"notes": ["Every transition is moved up by 0.49 eV, which makes the least direct gap 3.29 eV, as in HSE06. That is also its band gap, to within 0.02 eV.", "The transition across r²SCAN+rVV10's least direct gap, at the zone-boundary point k = (1, 0, 0), is allowed: its Kane energy 2|p|²/m is 1.36 eV, as a mean over polarisations.", "Some polarisation reaches 1 per μm at 3.30 eV, and at 3.74 eV all of them do, a spread of 0.43 eV. The first polarisation lies nearly perpendicular to the bc plane and the last along b, 90° apart.", "Up to 10 eV, the mean ε₂, smoothed by 0.1 eV, has peaks of 9.3 at 4.8 eV and 9.6 at 6.1 eV."]}, "run_times": {"this_property": ["HSE06 single point with band energies (13 atoms, 30 k-points, bands at 6 k-points): 24 s on 16 vCPUs (Intel Xeon).", "r²SCAN+rVV10 single point with independent-particle optics (13 atoms, 48 k-points, 115 bands, k·p interpolation between the k-points): 62 s on 4 vCPUs (Intel Xeon).", "r²SCAN+rVV10 single point with independent-particle optics (13 atoms, 48 k-points, 1 k-point for the optics, 28 empty bands): 36 s on 4 vCPUs (Intel Xeon).", "Together these used 13 vCPU-minutes."]}}